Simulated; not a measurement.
{"formula": "FeSi2", "space_group": "Cmce", "property": "point defect", "of": {"defect": "Al on Si's site", "site": ["Si", "16g", 0.1267, 0.0444, 0.727]}, "method": {"name": "r²SCAN supercell at one k-point, searched from several starting structures in PBEsol, corrected for its size, and set against HSE06's band edges, with the energies of the states that are stable or nearly so from a larger supercell of 144 atoms", "program": "VASP 6.6.1, with our DFT code for the band edges and the permittivity, and pydefect 0.10.1 for the correction", "known_error": "Twenty-four acceptors' levels were 0.26 eV from measured ones on average, and mostly too deep; formation energies were 0.5 eV off for Schottky and Frenkel pairs, nearly all in halides, and a like calculation of neutral oxygen vacancies was 0.8 eV off; those tests had no larger supercell, with which 21 acceptors' error fell from 0.22 to 0.16 eV."}, "notes": ["The remaining notes are on the crystal's structure and ground state.", "In an intermetallic compound, boride, carbide or silicide of a transition metal, the gap in r²SCAN can be too wide as well as too narrow."], "structure": {"cell": {"a": 9.815, "b": 7.704, "c": 7.755}, "sites": [["Fe", "8d", 0.2168, 0, 0], ["Fe", "8f", 0, 0.1932, 0.1878], ["Si", "16g", 0.1267, 0.0444, 0.727], ["Si", "16g", 0.1282, 0.2265, 0.4506]], "relaxed_in": "r²SCAN", "starting_structure": "a measured one from the Crystallography Open Database"}, "values": {"host_band_gap_eV": 1.6, "stable_charges": [0, -1], "transition_levels": [{"charges": "0/-1", "above_valence_band_eV": 0.24, "below_conduction_band_eV": 1.35}], "formation_energy_with_fermi_level_at_valence_band_top_eV": {"0": 0.68, "-1": 0.93}, "formation_energy_with_fermi_level_in_mid_gap_eV": 0.13, "growth_for_these_energies": {"favours_the_defect": "most", "chemical_potentials_from_elements_at_0_K_eV": {"Al": -0.14, "Si": -0.17}, "in_equilibrium_with": ["solid Fe₃Al₉Si (structure by analogy)", "solid Fe₃Al₂Si₃ from the Materials Project"]}, "unpaired_electrons": {"0": 1, "-1": 0}, "capture_of_a_carrier": {"charge_before": 0, "captures": "electron", "zero_phonon_line_eV": 1.35, "relaxation_energy_eV": 0.19, "mean_phonon_energy_meV": 48, "huang_rhys_factor": 4.0, "classical_barrier_to_nonradiative_capture_eV": 1.73, "emission_peak_if_radiative_eV": 1.16, "emission_width_at_300_K_eV": 0.27}}, "measured": ["Measured on FeSi2 (β, Cmce): defect level above the valence band 100 meV (for Al, acceptor, Si site, approximate).", "Measured on FeSi2 (β, Cmce): defect level above the valence band 100 meV, or 0.1 eV (for Al, acceptor, Si site, approximate)."], "ground_state": {"method": "r²SCAN", "program": "our DFT code", "energy_above_hull_meV_per_atom": 0, "magnetic_order": "none"}, "notes_on_the_results": {"notes": ["Charges from +1 to −1 were calculated, in a supercell of 72 atoms whose images lie 9.8 Å apart. There, at one mean-value k-point, away from Γ, VASP relaxed 22 defect structures with PBEsol, and then, with r²SCAN, the best at each charge that the defect held. A relaxation stops, often at its first step in the second functional, once it is predicted to gain under 4 meV more in the first or 8 meV in the second, and that gain is counted. One that runs out of steps may have up to 50 meV left. The size correction (after Kumagai and Oba) uses a static permittivity of 38 to 40 by axis. Each of two sites of Si had its own search through the charges. The numbers here are for the site Si1, on which the defect costs least in r²SCAN, to within 0.05 eV, at a charge of 0.", "Aligned by the mean electrostatic potential, HSE06's valence-band top lies 0.30 eV below r²SCAN's, and its conduction-band bottom 0.38 eV above r²SCAN's, whose gap is 0.92 eV with the supercell's settings. Unless it is said below, a deep level stays put while those edges move, so its depth changes by that edge's shift.", "With r²SCAN, VASP also relaxed the states that are stable or nearly so in a larger supercell, of 144 atoms whose images lie 12.5 Å apart, and corrected them likewise. That changed their energies by +0.04 eV at 0 and +0.02 eV at −1. The results include those changes, while the structures, the relaxation that follows a capture and any other state's energy are the first cell's. Counting from the valence-band top, the first cell alone gave (0/−1) at 0.26 eV.", "At a charge of −1, it has 4 Fe at 2.37 to 2.45 Å and 5 Si at 2.46 to 2.56 Å, where Si had 4 Fe at 2.31 to 2.39 Å and 5 Si at 2.45 to 2.56 Å. At a charge of 0, with one unpaired electron and 72% of the atoms' spin on one Fe, it has 4 Fe at 2.37 to 2.46 Å and 5 Si at 2.48 to 2.55 Å, where Si had 4 Fe at 2.31 to 2.39 Å and 5 Si at 2.45 to 2.56 Å.", "At a charge of 0 the defect can capture an electron from the conduction-band bottom, which frees 1.35 eV. The atoms then move, by 0.9 amu^½ Å in mass-weighted distance, and give 0.19 eV to phonons, so the emission peaks at 1.16 eV. Of that relaxation, 0.04 eV is the correction for the cell's size, mostly for the ions' polarisation beyond it. The motion and its forces are only those within the cell. By the forces that set off that motion, the phonons' mean energy is 48 meV, and so the Huang–Rhys factor is 4.0. That makes the band 0.23 eV wide at half its height in the cold, and 0.27 eV at 300 K. The two states' parabolas cross 1.7 eV up, which is the classical barrier to capture without light. Any error in HSE06's gap passes into these energies. Stiff modes rule the phonons' mean energy, so the Huang–Rhys factor is a lower bound. In our tests in GaN, this method's emission peaks were 0.15 to 0.9 eV too low.", "The levels on the other site are only for information, and are from r²SCAN's energies in the first supercell, counted from HSE06's valence-band top. On Si2 it costs as much in mid-gap, and has (0/−1) at 0.29 eV.", "With the Fermi level less than 0.67 eV below the conduction-band bottom its energy is below zero, so it would form until it had pushed the Fermi level back.", "Only the nearest neighbours are listed, so longer bonds may be left out. An element's sites are numbered in the order in which the structure lists them. HSE06 may make the gap of a non-magnetic compound of Fe far too wide, as it does pyrite's by over 1 eV, so levels may lie nearer one edge or both than is given. The edges' error also passes into the formation energies of charged states, and of those with a shallow or localised carrier."]}, "run_times": {"this_property": ["Our DFT code, r²SCAN single point (24 atoms, 36 k-points): 13 s on 4 vCPUs (AMD EPYC).", "Our DFT code, HSE06 single point with band energies (24 atoms, 64 k-points, bands at 4 k-points): 3.9 min on 16 vCPUs (AMD EPYC).", "Our DFT code, r²SCAN single point with band energies (24 atoms, 64 k-points, bands at 4 k-points): 18 s on 4 vCPUs (AMD EPYC).", "Our DFT code, r²SCAN DFPT Γ-point phonons, permittivity and Born charges with their ground state (24 atoms, 72 k-points, further k-points of its own for the field's response): 91 s on 16 vCPUs (AMD EPYC).", "pydefect, finite-size charge corrections, 31 runs: 2 to 5 s each on 4 vCPUs, summing to 84 s.", "Its runs, timed or not, include those on the perfect crystal, and any on an element, but not those behind its hull of competing phases."]}}